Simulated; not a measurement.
{"formula": "Ba3ScHf2O9", "space_group": "P-3m1", "property": "electric field gradients and quadrupole couplings", "method": {"name": "r²SCAN", "program": "dft", "known_error": "In our tests on 74 crystals, none a known magnet or with a U, 83 quadrupole couplings lay typically 10% from the measured ones, but small ones can be far off, and in four salts with nearly degenerate d orbitals Fe's Mössbauer splittings were mostly 1.6 to 3 times too large."}, "notes": ["The gradients are for atoms at rest. Vzz is the tensor's principal value of largest size. A coupling is the size of eQVzz/h, for the isotope's tabulated quadrupole moment Q (Stone, IAEA, INDC(NDS)-0833, 2021). A site's number counts its element's sites in the structure's order.", "Spin–orbit coupling is left out, which can move the gradients at and beside Hf. In our tests it moved some heavy elements' by next to nothing, and Bi's in Bi₂Se₃ by over half.", "The gradients are those of the magnetic state, whose order, uneven filling of the orbitals or slight distortion can give a site a gradient or an asymmetry that the structure's symmetry forbids. Where it makes a site's atoms differ, the largest is given. An NQR line leaves out the hyperfine field of that order, which would split it.", "The remaining notes are on the crystal's structure and ground state.", "r²SCAN can give a metal moments that are too large, or that the real one lacks, and can choose the wrong order."], "caution": "Some of these results are doubtful; see the notes after them.", "values": {"sites": {"Ba1": {"Vzz_1e21_V_per_m2": -0.81, "asymmetry": 0.0, "isotope": "137Ba", "quadrupole_coupling_size_MHz": 4.64, "highest_NQR_line_MHz": 2.32}, "Ba2": {"Vzz_1e21_V_per_m2": 0.43, "asymmetry": 0.0, "isotope": "137Ba", "quadrupole_coupling_size_MHz": 2.46, "highest_NQR_line_MHz": 1.23}, "Sc": {"Vzz_1e21_V_per_m2": -0.1, "asymmetry": 0.0, "Vzz_axis": "along c", "isotope": "45Sc", "quadrupole_coupling_size_MHz": 0.539, "highest_NQR_line_MHz": 0.116}, "Hf": {"Vzz_1e21_V_per_m2": 0.03}, "O1": {"Vzz_1e21_V_per_m2": -1.24, "asymmetry": 0.2, "isotope": "17O", "quadrupole_coupling_size_MHz": 0.765, "highest_NQR_line_MHz": 0.228}, "O2": {"Vzz_1e21_V_per_m2": -2.4, "asymmetry": 0.05, "isotope": "17O", "quadrupole_coupling_size_MHz": 1.49, "highest_NQR_line_MHz": 0.446}}}, "structure": {"cell": {"a": 5.911, "c": 7.249}, "sites": [["Ba", "1a", 0, 0, 0], ["Ba", "2d", "1/3", "2/3", 0.3374], ["Sc", "1b", 0, 0, 0.5], ["Hf", "2d", "1/3", "2/3", 0.8321], ["O", "3e", 0.5, 0, 0], ["O", "6i", 0.1679, 0.8321, 0.6685]], "relaxed_in": "r²SCAN", "starting_structure": "a calculated one from the Alexandria database"}, "ground_state": {"method": "r²SCAN", "program": "dft", "energy_above_hull_meV_per_atom": 32, "magnetic_order": "ferromagnetic", "kind_of_order_is_decided_in_this_method": false}, "notes_on_the_results": {"notes": ["At Ba1, Ba2, Hf, O1 and O2, a coarser mesh of k-points may change the gradient by up to a quarter, or by 0.04 × 10²¹ V/m² where it is small.", "At Hf the asymmetry comes out as 0.00, and 177Hf's coupling and highest NQR line as 2.15 and 0.461 MHz. Only Vzz is given as a value, and it shows only that the gradient is near zero, since in a metal so small a one may be mostly the k-mesh's noise.", "The remaining notes are on the crystal's structure and ground state.", "The magnetic order is undecided, since the lowest states are too close to rank with confidence.", "The ground state's Fermi level lies about 0.2 eV below a gap of about 4.3 eV, with 1 hole between them for every 15 atoms. The crystal's carriers and moments are those of holes in its anions' p bands. A functional without exact exchange spreads such holes too far, and so can a hybrid on the same symmetric structure. A real crystal would probably trap them, on single anions or in bonds between two, and not be a magnetic metal."]}, "run_times": {"this_property": ["r²SCAN single point with electric field gradients, 2 runs (15 atoms, spin-polarised): 26 s (525 k-points) and 55 s (972 k-points) on 16 vCPUs (AMD EPYC)."]}}